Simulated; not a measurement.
{"formula": "Lu2Fe12P7", "space_group": "P-6", "property": "orbital make-up of the electronic states", "method": {"name": "r²SCAN, with Löwdin's projections of the states", "program": "our DFT code", "known_error": "In our tests on 61 crystals, our DFT code and VASP agreed within 0.05 eV on a centre and 1 point on a share nine times in ten, but another choice of orbitals often changes a share by 10 to 60% of itself, and typically moves a centre by 0.1 eV, or by 0.3 for an early metal's d and 0.7 for a metal's p."}, "notes": ["Our DFT code projects the states on free atoms' orbitals, made orthogonal by Löwdin's method, and our own script averages over energy, so counts and shares are approximate.", "A shell's centre is the mean energy of the middle 80% of its filled states, over all its element's atoms, and its marks are the means around their 10% and 90% points. Its count includes its share of the bonds, so a formally empty shell has one too.", "Energies are from the Fermi level, and states are counted down to −12 eV, or −17 for Lu 5d and P 3p. A shell may have gaps between its marks, so its centre is a mean and needn't be a level. Weight in a distant band can pull a mark far out, and the centre too.", "Densities of states are of both spins, and are converged to about 5%, except beside narrow peaks and in dips. Those at the Fermi level are averaged over about 0.1 eV, so beside a steep edge they take in its tail.", "The rest of the states lies in shells that aren't named, such as most elements' outer s, or in no orbital, as between the atoms. Most metals' empty p shells aren't projected on, so their neighbours' counts and shares take in part of that weight.", "The d shell of Lu is wide enough to take in part of the neighbours' states, so its weight in the filled states and at the Fermi level can be too high.", "r²SCAN puts Lu's filled 4f levels too high, so their centre is too shallow.", "These states are calculated without spin–orbit coupling, which would split Lu 4f.", "The remaining notes are on the crystal's structure and ground state.", "r²SCAN puts the magnetic metals Cr, Fe and Co too low in energy beside many of their compounds, so one that has been made can seem unstable, most of all where that element is among its competing phases.", "A non-collinear magnetic order, of which none was calculated, may be lower.", "r²SCAN can give a metal moments that are too large, or that the real one lacks, and can choose the wrong order."], "caution": "The crystal's structure or ground state is in some doubt; see the notes after the results.", "values": {"filled_shells": {"Lu 5d": {"electrons_per_atom": 2.6, "centre_eV": null, "lower_mark_eV": null, "upper_mark_eV": -0.8}, "Lu 4f": {"electrons_per_atom": 14.0, "centre_eV": -4.82, "lower_mark_eV": -5.0, "upper_mark_eV": -4.7}, "Fe 3d": {"electrons_per_atom": 6.8, "centre_eV": -2.68, "lower_mark_eV": -5.3, "upper_mark_eV": -0.7}, "P 3p": {"electrons_per_atom": 3.8, "centre_eV": -5.45, "lower_mark_eV": -7.4, "upper_mark_eV": -2.4}}, "states_at_the_fermi_level_per_eV_per_atom": 0.52, "mean_states_per_eV_per_atom_in_ranges_from_the_fermi_level": {"−1.5 to 0 eV": 0.74, "−0.3 to 0 eV": 0.55, "0 to 0.3 eV": 0.59, "0 to 1.5 eV": 0.78}, "shares_at_the_fermi_level_percent": {"Fe 3d": 83, "P 3p": 6, "Lu 5d": 5, "the rest": 6}, "states_at_the_fermi_level_per_eV_per_atom_of_its_element": {"Lu 5d": 0.27, "Lu 4f": 0.004, "Fe 3d": 0.76, "P 3p": 0.098}}, "structure": {"cell": {"a": 9.195, "c": 3.523}, "sites": [["Lu", "1a", 0, 0, 0], ["Lu", "1d", "1/3", "2/3", 0.5], ["Fe", "3j", 0.0963, 0.3836, 0], ["Fe", "3j", 0.394, 0.2225, 0], ["Fe", "3k", 0.0583, 0.7698, 0.5], ["Fe", "3k", 0.5399, 0.115, 0.5], ["P", "1e", "2/3", "1/3", 0], ["P", "3j", 0.0775, 0.62, 0], ["P", "3k", 0.261, 0.055, 0.5]], "relaxed_in": "r²SCAN", "starting_structure": "a calculated one from the Materials Project"}, "ground_state": {"method": "r²SCAN", "program": "our DFT code", "energy_above_hull_meV_per_atom": 27, "magnetic_order": "antiferromagnetic"}, "notes_on_the_results": {"notes": ["Part of Lu 5d lies far down, among the s bands, which pull its lower mark down to −10.8 eV, and can pull its centre too, which comes out at −3.94 eV, so neither is given as a value.", "Within 1.5 eV of the Fermi level the density of states, per eV and atom and averaged over about 0.1 eV, is highest (1.02) at the lower end of that range. Within 1.5 eV of the Fermi level it is lowest (0.52) at −0.05 eV.", "The remaining notes are on the crystal's structure and ground state.", "In its magnetic order, a distortion strains the crystal by up to 0.4% and shifts atoms by up to 0.05 Å, which is averaged out in the structure that is given."]}, "run_times": {"this_property": ["Our DFT code, r²SCAN single point with density of states (42 atoms, 120 k-points, 665-point k-mesh for the density of states, spin-polarised): 43 min on 16 vCPUs (AMD EPYC)."]}}